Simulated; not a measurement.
{"material": "amorphous As₃₈Ge₁₃Se₄₉", "nominal_atomic_percent": {"As": 38.0, "Ge": 13.0, "Se": 49.0}, "how_its_cells_were_made": "A learned potential (a NEP) cooled 6 melts of about 100 atoms (starting temperature 1200 K) at 0.7 K/ps, under 0.3 GPa, and another, PET-MAD, annealed them. VASP, in r²SCAN+rVV10 without spin, then relaxed each glass's atoms and volume at 0 K. The melts were cooled under a load, which was chosen to bring six trial glasses near their measured densities. So fast a quench leaves more disorder than a real glass has, and the composition may really crystallise or unmix.", "cell": "Number 6 of 6. One cell's values scatter about the glass's.", "atoms_in_the_cell": {"As": 38, "Ge": 13, "Se": 49}, "structure": {"method": "A learned potential's quench, last relaxed in r²SCAN+rVV10 by our DFT code.", "cubic_cell_side_angstrom": 14.18, "positions_angstrom": {"As": [[4.37, 13.68, 4.3], [3.44, 11.73, 0.9], [10.74, 12.84, 9.57], [14.16, 9.48, 0.6], [12.12, 1.41, 7.25], [8.61, 6.16, 13.84], [2.41, 3.45, 0.64], [5.19, 12.16, 7.32], [4.66, 6.29, 6.82], [5.76, 7.46, 12.67], [6.88, 13.93, 1.08], [7.42, 2.49, 5.77], [9.45, 8.12, 12.57], [1.57, 13.33, 6.13], [0.78, 3.34, 9.44], [11.04, 6.39, 11.68], [5.86, 5.33, 4.9], [4.93, 2.5, 12.4], [1.07, 12.72, 9.9], [1.01, 0.87, 12.01], [4.01, 7.83, 10.91], [4.17, 13.76, 8.95], [8.96, 13.45, 12.33], [11.07, 7.94, 2.2], [5.61, 1.72, 1.99], [6.72, 1.56, 10.85], [11.37, 3.71, 7.71], [13.2, 4.7, 6.3], [14.1, 2.36, 6.01], [3.06, 5.58, 11.5], [12.73, 2.16, 3.91], [8.04, 4.9, 6.03], [10.57, 9.02, 9.15], [3.45, 11.79, 5.65], [5.35, 12.37, 2.39], [6.35, 3.24, 0.17], [8.6, 14.02, 2.91], [11.14, 5.82, 14.1]], "Ge": [[1.55, 0.19, 1.23], [10.29, 9.64, 5.48], [2.76, 8.07, 4.88], [7.67, 2.12, 3.34], [0.6, 9.24, 11.36], [1.31, 9.89, 7.84], [8.56, 10.24, 8.37], [10.0, 2.48, 0.86], [10.83, 10.38, 2.04], [1.92, 5.85, 2.64], [8.44, 6.01, 9.56], [7.24, 9.51, 1.17], [7.57, 7.84, 10.99]], "Se": [[13.84, 0.48, 13.97], [5.95, 9.83, 13.38], [12.67, 4.14, 9.68], [6.68, 9.64, 9.68], [10.62, 7.5, 4.48], [8.27, 1.99, 13.51], [9.49, 4.58, 11.13], [4.74, 8.59, 6.02], [13.48, 8.15, 2.46], [4.04, 4.76, 1.74], [10.07, 0.69, 10.72], [0.84, 5.22, 0.47], [10.0, 11.45, 11.41], [0.21, 8.3, 9.22], [5.07, 3.12, 5.51], [11.0, 11.45, 4.15], [6.32, 13.69, 5.66], [0.83, 9.31, 5.61], [8.85, 12.59, 8.07], [1.76, 2.03, 2.66], [13.66, 0.36, 10.23], [5.27, 4.61, 11.27], [1.63, 12.3, 2.44], [13.39, 8.07, 12.9], [3.46, 13.9, 14.0], [3.26, 10.54, 8.83], [2.2, 5.31, 9.27], [2.74, 9.24, 12.39], [2.59, 0.75, 7.51], [7.78, 7.29, 1.74], [12.56, 4.56, 3.97], [5.48, 1.57, 8.79], [2.56, 5.81, 5.63], [11.81, 3.48, 13.94], [6.18, 10.31, 3.18], [2.76, 8.26, 2.54], [9.12, 3.85, 2.55], [10.6, 0.33, 1.68], [8.97, 11.06, 0.69], [13.87, 11.44, 11.38], [7.1, 4.58, 8.26], [8.04, 9.55, 6.16], [0.87, 3.27, 11.85], [10.1, 6.9, 8.1], [0.06, 12.09, 7.72], [10.82, 1.29, 5.23], [11.81, 9.83, 7.31], [12.51, 11.24, 0.62], [6.65, 13.42, 11.41]]}}, "density": {"method": "The volume that VASP's r²SCAN+rVV10 gave after the learned potential's quench.", "known_error": "It was about 4% under the measured density in 32 chalcogenide glasses and films.", "g_per_cm3": 4.46}, "thermal_conductivity": {"method": "Calculated by the harmonic theory of Allen and Feldman, in r²SCAN+rVV10 without spin, by our plane-wave PAW DFT code. That relaxed the cell's atoms again at its volume, to 0.003 eV/Å, and found its force constants by perturbation theory, at 300 eV and Γ. They were interpolated to 4×4×4 wavevectors, with the long-ranged forces of the Born charges. A mode's diffusivity sums its couplings to the others by the heat flux, and we gave that sum's delta function a Gaussian's standard deviation of 0.41 meV, which is four spacings of the lower half of the modes. The modes have Bose–Einstein statistics, and the structure is frozen at every temperature. Anharmonicity, the long free paths of sound waves, any electrons' heat and a film's interfaces are left out.", "known_error": "It usually reads low, and it failed its check on changes. For about 35 chalcogenide glasses and films at room temperature, it gave a median of about 0.75 of the measured value, and 0.6 to 1.15 for eight in ten. Most bulk selenides read about 0.7, as did Ge₂Sb₂Te₅, the best-measured film, while one laboratory's films and two Te-rich glasses mostly read high. It followed the changes among bulk Ge–Ga–Se glasses, but among like tellurides it did worse than assuming none. Other temperatures are unchecked, and many such glasses soften or crystallise below 600 K.", "at_300_k_w_per_m_k": 0.15, "along_x_y_and_z_at_300_k_w_per_m_k": [0.134, 0.14, 0.177], "by_temperature_w_per_m_k": {"100 K": 0.136, "150 K": 0.144, "200 K": 0.147, "250 K": 0.149, "300 K": 0.15, "400 K": 0.151, "500 K": 0.152, "600 K": 0.152}}, "dielectric_response": {"method": "Perturbation theory in r²SCAN+rVV10 by our DFT code, on one shifted k-point, with the ions' part from the harmonic modes at Γ. One soft mode can dominate that part in a cell.", "known_error": "These weren't checked against measurements, and defect levels in a quenched cell's gap can inflate them. In 99 chalcogenide cells the electronic constant was a median 6% above that of a method in VASP, and the static one 9%.", "electronic_dielectric_constant": 8.27, "static_dielectric_constant": 12.2, "mean_born_charges_e": {"As": 0.9, "Ge": 2.28, "Se": -1.31}}, "run_times": ["r²SCAN+rVV10 relaxation, perturbation theory with a field and Allen–Feldman sums in our DFT code (100 atoms): 1,040 s on 16 vCPUs (AMD EPYC)."]}